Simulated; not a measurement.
{"formula": "V12NiGa3", "space_group": "Pmmm", "property": "a calculation that gave no result", "of": {"calculation": "magnetocrystalline anisotropy", "settings": {"functional": "r2SCAN", "self-consistent": false}}, "method": {"name": "magnetocrystalline anisotropy, for the crystal as relaxed in r²SCAN", "program": "dft"}, "notes": ["The remaining notes are on the crystal's structure and ground state.", "r²SCAN can give a metal moments that are too large, or that the real one lacks, and can choose the wrong order."], "caution": "The crystal's structure or ground state is in some doubt; see the notes after the results.", "structure": {"cell": {"a": 4.736, "b": 4.727, "c": 9.497}, "sites": [["V", "2m", 0, 0.255, 0], ["V", "2n", 0, 0.2461, 0.5], ["V", "2s", 0.5, 0, 0.1164], ["V", "2s", 0.5, 0, 0.3685], ["V", "4x", 0.2555, 0.5, 0.2461], ["Ni", "1f", 0.5, 0.5, 0], ["Ga", "1h", 0.5, 0.5, 0.5], ["Ga", "2q", 0, 0, 0.2497]], "relaxed_in": "r²SCAN", "starting_structure": "a calculated one from the Alexandria database"}, "ground_state": {"method": "r²SCAN", "program": "dft", "energy_above_hull_meV_per_atom": 34, "magnetic_order": "antiferromagnetic", "kind_of_order_is_decided_in_this_method": false}, "notes_on_the_results": {"notes": ["The anisotropy is not settled, since the spins' response to spin–orbit coupling comes out unstable. An unstable response may be the method's fault, or the calculated collinear order may be no minimum.", "The remaining notes are on the crystal's structure and ground state.", "The magnetic order is undecided, since the lowest states are too close to rank with confidence."]}, "run_times": {"this_calculation": ["r²SCAN single point with force-theorem magnetic anisotropy, stopped by an error, 3 runs (16 atoms, 216 k-points, spin-polarised): 4.2 to 6.2 min each on 16 vCPUs (AMD EPYC), summing to 15 min."]}}